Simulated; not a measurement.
{"formula": "MnSnTeO6", "space_group": "P-31c", "property": "altermagnetism and spin splitting", "method": {"name": "r²SCAN+U (U = 1.7 eV on Mn)", "program": "dft", "known_error": "Its classing of a given order agreed with a second analysis for all 137 antiferromagnets in our tests, and r²SCAN overstated the largest splitting by 40% in the one metal that we set against photoemission (Yang et al., arXiv:2405.12575)."}, "notes": ["These values belong to the calculated collinear order, which may well not be the real one, and another order would have others.", "In the calculated order, spins are opposed in all of the Mn–Mn pairs at 4.63 Å and in none at 5.24 Å. The real crystal's pattern can be another.", "The remaining notes are on the crystal's structure and ground state.", "In our tests on oxides of divalent Mn or Ni, the gap in r²SCAN with a U was mostly too narrow, by up to 1.8 eV.", "r²SCAN+U can choose the wrong magnetic order, or give one to a crystal that really has none."], "caution": "The crystal's structure or ground state is in some doubt; see the notes after the results.", "structure": {"cell": {"a": 5.244, "c": 9.256}, "sites": [["Mn", "2b", 0, 0, 0], ["Sn", "2c", "1/3", "2/3", 0.25], ["Te", "2d", "2/3", "1/3", 0.25], ["O", "12i", 0.019, 0.3661, 0.6344]], "relaxed_in": "r²SCAN+U (U = 1.7 eV on Mn)", "starting_structure": "a calculated one from the Alexandria database"}, "values": {"is_altermagnet": true, "largest_spin_moment_within_a_sphere_μB": 4.36, "wave_type": "g", "mean_splitting_in_the_top_1_eV_of_filled_states_eV": 0.007, "mean_splitting_in_the_bottom_1_eV_of_empty_states_eV": 0.004, "largest_splitting_in_those_filled_states_eV": 0.056, "is_clearly_below_other_sorts_of_order": null, "best_other_order_less_best_altermagnet_meV_per_magnetic_atom": 1.1}, "measured": ["Measured on MnSnTeO6 (chiral trigonal, MnSb2O6 type, P321): ordered moment 5.1 μB (for Mn, 3 K, neutron powder diffraction)."], "ground_state": {"method": "r²SCAN+U", "program": "dft", "energy_above_hull_meV_per_atom": 49, "magnetic_order": "antiferromagnetic"}, "notes_on_the_results": {"notes": ["It is an altermagnet, of g-wave type. No translation or inversion takes one spin's atoms to the other's, but a twofold rotation does. So the two spins' bands are split, with a sign that changes across four surfaces through Γ. Of the orders that were searched, the best that isn't an altermagnet lies 1.1 meV per Mn higher. That compares the best order of each sort on the structure and k-points of the search's rougher runs, and so leaves out what each gains by relaxing. An order that alternates from cell to cell is no altermagnet. For each of the 3 distinct ways to double the cell, the one that is most like this order was also run, with no atom moved from this order's own relaxed structure. The lowest of those, which alternates across the (101) planes, lies 1.3 meV per Mn higher. The energy that is given for the best other order counts the lowest of the doubled cells too.", "The splittings leave out spin–orbit coupling, and are between each band and the same band of the other spin at its k-point. A mean splitting is over a mesh of 1,009 k-points that is skewed to keep off the planes where symmetry allows no splitting. The largest splitting found in the top 1 eV of the filled states is 0.056 eV, between −1.00 and −0.94 eV from the valence top, at a point near k = (0.3, 0.04, 0.14). Bands are paired in order of energy, which understates a splitting where they cross. Here k is in the reciprocal axes of the conventional cell.", "The remaining notes are on the crystal's structure and ground state.", "The crystal lies 49 meV per atom above another structure of this formula, one from OQMD in space group P321.", "In rougher runs, whose k-points may differ, another magnetic order lies only 2.6 meV per Mn above the one that is given, and has a gap in r²SCAN+U that is about 0.3 eV narrower."]}, "run_times": {"this_property": ["r²SCAN+U single point with band energies (18 atoms, 196 k-points, bands at 504 k-points, spin-polarised): 48 s on 16 vCPUs (AMD EPYC).", "r²SCAN+U single point, 4 runs (spin-polarised): from 11 s (18 atoms, 144 k-points) to 24 s (36 atoms, 72 k-points) on 16 vCPUs (AMD EPYC), summing to 68 s.", "Together these used 31 vCPU-minutes."]}}